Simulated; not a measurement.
{"formula": "Cu2InRuO6", "space_group": "C2/c", "property": "relaxed structure and formation energy", "method": {"name": "r²SCAN+U (U = 3 eV on Cu)", "program": "dft", "known_error": "On oxides, oxysalts and halides of mono- and divalent Cu in our tests, each left out of the fit of its elements' energies, it missed measured formation enthalpies by 0.02 eV per atom on average. Its competing phases and elements may have used any of our builds. Put on one zero, their energies agreed within 0.13 meV per atom in nine of ten, but about one magnetic run in fifty ended in another state."}, "notes": ["A learned potential took the relaxation's first steps, and DFT finished it. No distortion of lower symmetry was looked for, except any that an order of spins or orbitals brings, so the crystal may be unstable against one.", "The hull is built from a list of measured and predicted phases of these elements, in the same method. Most of those were relaxed by a learned potential and then loosely by DFT, which in a few left the potential's cell as it was.", "The energies of the metals with a U, and of O₂, F₂ and Cl₂, each have a shift that is fitted to measured formation enthalpies.", "A label such as O1 counts that element's sites, in the structure's order.", "Our list of phases has no other structure of this formula, so none was compared.", "Its gap is called direct or indirect in the zone of the magnetic cell, which is twice as large as the crystal's primitive cell and folds its bands.", "The calculation leaves out spin–orbit coupling, which is strong on Ru, and can change or remove the moments, and with them the order and any gap.", "r²SCAN+U can choose the wrong magnetic order, or give one to a crystal that really has none.", "Where Cu is beyond divalent, the gap and the moments can be false: r²SCAN with a U gave both to LaCuO₃, whose films are paramagnetic metals (Wang et al., arXiv:2504.07369, 2025)."], "caution": "Some of these results are doubtful; see the notes after them.", "structure": {"cell": {"a": 9.834, "b": 8.85, "c": 5.488, "beta": 95.74}, "sites": [["Cu", "8f", 0.1949, 0.0942, 0.2706], ["In", "4e", 0, 0.4072, 0.25], ["Ru", "4e", 0, 0.7836, 0.25], ["O", "8f", 0.1063, 0.2393, 0.0645], ["O", "8f", 0.1089, 0.3988, 0.6162], ["O", "8f", 0.1233, 0.0855, 0.6279]], "relaxed_in": "r²SCAN+U (U = 3 eV on Cu)", "before_relaxation": {"source": "a calculated one from the Alexandria database", "space_group": "C2/c", "cell": {"a": 9.86, "b": 9.188, "c": 5.412, "beta": 97.65}, "sites": [["Cu", "8f", 0.1871, 0.0935, 0.3031], ["In", "4e", 0, 0.4115, 0.25], ["Ru", "4e", 0, 0.7827, 0.25], ["O", "8f", 0.1056, 0.2388, 0.0746], ["O", "8f", 0.111, 0.3974, 0.6244], ["O", "8f", 0.1223, 0.0868, 0.6392]]}}, "values": {"formation_energy_eV_per_atom": -1.092, "energy_above_hull_meV_per_atom": 115, "band_gap_eV": 0.57, "gap_is_direct": false, "least_direct_gap_eV": 0.59, "density_g_per_cm3": 6.14, "volume_Å3_per_atom": 11.88, "magnetic_order": "antiferromagnetic", "kind_of_order_is_decided_in_this_method": true, "net_moment_μB_per_formula_unit": 0.0, "dimensions_of_bonding": 3, "is_polar": false, "nearest_neighbours_Å": {"Ru–O": 1.85, "Cu–O": 1.87, "In–O": 2.13}, "neighbours": {"Cu": "4 O at 1.87 to 2.15 Å [CuO₄ tetrahedron, uneven bonds, angles 97 to 124°]", "In": "6 O (2 at 2.13, 2 at 2.18 and 2 at 2.19 Å) [InO₆ octahedron, angles 76 to 101°]", "Ru": "6 O (2 at 1.85, 2 at 1.94 and 2 at 2.11 Å) [RuO₆ octahedron, uneven bonds, angles 80 to 102°]", "O1": "1 Cu at 1.87 Å, 1 Ru at 1.94 Å and 1 In at 2.13 Å", "O2": "1 Cu at 1.97 Å, 1 Ru at 2.11 Å and 2 In at 2.18 and 2.19 Å", "O3": "1 Ru at 1.85 Å and 2 Cu at 1.88 and 2.15 Å"}, "shortest_distances_of_other_pairs_Å": {"In–In": 3.2, "Cu–Cu": 3.21, "In–Ru": 3.22, "Cu–Ru": 3.35, "Cu–In": 3.36}, "lowest_mixture_of_other_formulas": [{"formula": "CuO", "space_group": "C2/c", "share_of_atoms": 0.4, "formation_energy_eV_per_atom": -0.813, "structure_is_from": "the Materials Project"}, {"formula": "Ru2O5", "space_group": "C2/c", "share_of_atoms": 0.35, "formation_energy_eV_per_atom": -1.136, "structure_is_from": "Alexandria"}, {"formula": "In2O3", "space_group": "Ia-3", "share_of_atoms": 0.25, "formation_energy_eV_per_atom": -1.94, "structure_is_from": "the Materials Project"}], "energy_above_that_mixture_meV_per_atom": 115}, "notes_on_the_results": {"notes": ["Through its 4 O, Cu shares corners with 2 Cu (Cu–O–Cu 106°), 3 In and 4 Ru. Through its 6 O, In shares edges with 2 In and 3 Ru, and corners with 6 Cu. Through its 6 O, Ru shares edges with 3 In, and corners with 8 Cu.", "The formation energy is relative to Cu's fitted energy, tetragonal In, hcp Ru and O₂'s fitted energy.", "Occupations of the d shells' natural orbitals, out of 1 for each spin, with U = 3 eV on Cu: Cu, majority 0.99 × 3, 0.98 × 2 and minority 1.00, 0.99 × 2, 0.98, 0.40.", "The electrons with a U may settle in several states, and this is the lowest that a search found in this cell.", "The crystal has moments on Ru, which has no U, and in our tests on such compounds the gap in r²SCAN+U was typically a third of HSE06's."]}, "run_times": {"relaxation_and_ground_state": ["The learned potential PET-MAD, first guess at the structure, which DFT may not use (20 atoms): 16 s on 4 vCPUs (AMD EPYC).", "r²SCAN+U single point (20 atoms, 48 k-points, spin-polarised): 6.6 min on 4 vCPUs (AMD EPYC).", "r²SCAN+U single point (40 atoms, 48 k-points, spin-polarised, light settings): 6.2 min on 16 vCPUs (AMD EPYC).", "r²SCAN+U search for the lowest filling of the orbitals, 2 runs (spin-polarised, light settings): 43 s (40 atoms, 6 k-points) and 4.5 min (20 atoms, 12 k-points) on 4 vCPUs (AMD EPYC).", "r²SCAN+U single point, 4 runs: from 13 s (20 atoms, 90 k-points, light settings) to 29 s (20 atoms, 48 k-points, spin-polarised) on 4 vCPUs (AMD EPYC), summing to 90 s.", "r²SCAN+U single point, 26 runs: from 11 s (20 atoms, 108 k-points, spin-polarised, light settings) to 50 s (40 atoms, 90 k-points, spin-polarised) on 16 vCPUs (AMD EPYC), summing to 10 min.", "r²SCAN+U relaxation, 4 runs: from 20 s (20 atoms, 180 k-points, 5 steps) to 1.8 min (40 atoms, 90 k-points, spin-polarised, 9 steps) on 16 vCPUs (AMD EPYC), summing to 3.7 min.", "r²SCAN+U single point with band energies, 2 runs (40 atoms, 90 k-points, spin-polarised): 74 s (bands at 50 k-points) and 2.4 min (bands at 95 k-points) on 16 vCPUs.", "Together these used 7.2 vCPU-hours."]}}